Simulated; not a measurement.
{"formula": "Ru", "space_group": "P6_3/mmc", "property": "a calculation that gave no result", "of": {"calculation": "a search for hops corrected by DFT", "settings": {"ion": "Ru", "by": "interstitial", "directions": 1}}, "method": {"name": "a search for hops corrected by DFT, for the crystal as relaxed in r²SCAN", "program": "UPET 0.3.1, and the DFT code"}, "structure": {"cell": {"a": 2.704, "c": 4.261}, "sites": [["Ru", "2c", "1/3", "2/3", 0.25]], "relaxed_in": "r²SCAN", "starting_structure": "a measured one from the Crystallography Open Database"}, "ground_state": {"method": "r²SCAN", "program": "dft", "energy_above_hull_meV_per_atom": 0, "magnetic_order": "none"}, "notes_on_the_results": {"notes": ["No barrier is given for interstitial Ru, since DFT didn't settle the saddle in 10 steps from the learned potential's structure. The search ran in the learned potential PET-MAD, in a supercell of 48 atoms that repeats every 8.5 Å, with the crystal's lattice held. The interstitial is neutral, since the crystal is a metal. As the potential relaxes it in this supercell, without DFT, the interstitial can rest in several forms. Form A is a pair of Ru atoms 2.17 Å apart that share one Ru site. Form B, which is 0.21 eV higher, is a pair of Ru atoms 2.16 Å apart that share one Ru site. In r²SCAN, form B is the lowest, and form A is 0.01 eV higher. Energies are counted from the interstitial's lowest form, and the potential's values, in the same supercell, are in brackets. Those, and the lengths of the hops, come from structures that the potential relaxed and DFT didn't. The interstitial's hop calculated in r²SCAN is one from form B to form A, in which 3 atoms move together, by 1.08, 1.05 and 0.86 Å, with its saddle at 0.21 eV (0.25). DFT's steps broke off before they had settled the saddle at 0.21 eV, so that energy is only the last step's, and is no result. The potential's own energies, on structures that it relaxed and DFT didn't, give 0.25 eV in this supercell. Taken as they stand, DFT's give a path in all three directions at 0.21 eV. That figure comes from a run that broke down, so it is no result. DFT starts each form from the potential's structure, and can relax it into another, so two forms with one energy in DFT may have become the same. In the supercell the potential has 0.25 eV for the saddle that limits its own easiest path, and on the same structures, with no atom moved, a second potential, PET-OMat, has −0.04 eV."]}, "run_times": {"this_calculation": ["The learned potential PET-MAD, relaxations and nudged elastic bands for an interstitial's hops (49 atoms, at least 6 paths, minima and saddles relaxed again with 289 atoms): 6.4 min on 16 vCPUs (AMD EPYC).", "The learned potential PET-MAD, finite-difference Hessian to precondition DFT's steps, 3 runs (49 atoms): 39 to 41 s each on 4 vCPUs (AMD EPYC), summing to 2.0 min.", "r²SCAN single point, 15 runs (49 atoms, 5×5×5 k-mesh): 60 s to 12 min each on 16 vCPUs (AMD EPYC), summing to 80 min.", "Together these used 23 vCPU-hours."]}}